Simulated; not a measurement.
{"formula": "AgFe(SO4)2", "space_group": "C2/m", "property": "surface energy and band edges", "of": {"face": "(1 0 1)", "termination": "O, with O at 0.12 Å and 2 O at 0.20 Å beneath it as cut"}, "method": {"name": "r²SCAN+U (U = 2.5 eV on Fe) on a slab, with HSE06 for the band edges that are marked so", "program": "dft", "known_error": "Magnets with a gap are untested, and on ten faces of other crystals ionisation energies were on average 0.8 eV too low in r²SCAN and 0.4 eV off in HSE06, and up to 1.7 and 1.1 too low. No slab in those tests had a U."}, "notes": ["The slab was started in the crystal's magnetic order, and no other was tried at the face.", "The moments are sizes, for each element's outermost atoms, however deep those lie. Each is within a sphere whose radius is about 0.4 of its atom's shortest bond, so a change in that bond at the face changes the value by that alone.", "The cut breaks 7.0 Ag–O (2.62 Å) and 3.5 Fe–O (1.97 Å) bonds per nm², for the two new faces together.", "With a U, the d or f electrons at a face may have several states, and no other was sought.", "The slab is bare and stoichiometric. A learned potential (PET-OMat) chose its cut and starting positions, from which r²SCAN+U relaxed it, with its middle held. A reconstruction may have been missed.", "The remaining notes are on the crystal's structure and ground state.", "In our tests on oxides, the gap in r²SCAN with a U missed measured ones by 0.5 eV on average, and was about as often too wide as too narrow.", "r²SCAN+U can choose the wrong magnetic order, or give one to a crystal that really has none."], "values": {"surface_energy_J_per_m2": 0.39, "ionisation_energy_eV": 7.39, "electron_affinity_eV": 6.0, "ionisation_energy_hse06_eV": 8.38, "electron_affinity_hse06_eV": 5.8, "gap_at_face_eV": 1.39, "tensile_surface_stress_averaged_over_directions_N_per_m": 1.2, "outer_atoms_move_out_from_slab_middle_A": {"O": 0.31}, "moment_within_spheres_of_topmost_atoms_μB": {"Fe": 3.92}, "their_moment_within_spheres_in_the_crystal_μB": {"Fe": 4.03}}, "structure": {"cell": {"a": 8.086, "b": 5.21, "c": 7.273, "beta": 90.46}, "sites": [["Ag", "2a", 0, 0, 0], ["Fe", "2c", 0, 0, 0.5], ["S", "4i", 0.3564, 0, 0.7182], ["O", "4i", 0.2369, 0, 0.563], ["O", "4i", 0.2809, 0, 0.8975], ["O", "8j", 0.0358, 0.2681, 0.302]], "relaxed_in": "r²SCAN+U (U = 2.5 eV on Fe)", "starting_structure": "a calculated one from the Materials Project", "slab": {"atoms": 144, "thickness_A": 16.2, "surface_cell": {"a": 10.42, "b": 12.1, "gamma": 115.5}}}, "ground_state": {"method": "r²SCAN+U", "program": "dft", "energy_above_hull_meV_per_atom": 1, "magnetic_order": "antiferromagnetic"}, "run_times": {"this_property": ["The learned potential PET-OMat, first guess at the structure, which DFT may not use (24 atoms): 11 s on 4 vCPUs (AMD EPYC).", "The learned potential PET-OMat, screening and relaxations of candidate slabs, 4 runs: from 4.8 min (at most 96 atoms, 1 face) to 14 min (at most 200 atoms, 3 faces) on 16 vCPUs (AMD EPYC), summing to 38 min.", "r²SCAN+U relaxation in a fixed cell, 6 runs (spin-polarised, cell with vacuum): from 2.1 min (48 atoms, 12 k-points, 8 steps) to 3.8 min (96 atoms, 4 k-points, 10 steps) on 16 vCPUs (AMD EPYC), summing to 18 min.", "r²SCAN+U single point, 12 runs (spin-polarised): from 9 s (24 atoms, 36 k-points) to 2.3 min (144 atoms, 9 k-points, cell with vacuum) on 16 vCPUs (AMD EPYC), summing to 12 min.", "r²SCAN+U single point with band energies, 4 runs (spin-polarised): from 6 s (24 atoms, 30 k-points, bands at 1 k-point) to 6.8 min (144 atoms, 4 k-points, bands at 14 k-points, cell with vacuum) on 16 vCPUs (AMD EPYC), summing to 15 min.", "HSE06 single point with band energies (24 atoms, 30 k-points, bands at 4 k-points, spin-polarised): 43 s on 16 vCPUs (AMD EPYC).", "HSE06 single point, 3 runs (spin-polarised, cell with vacuum): from 3.5 min (96 atoms, 2 k-points) to 5.5 min (96 atoms, 4 k-points) on 16 vCPUs (AMD EPYC), summing to 13 min.", "Together these used 26 vCPU-hours.", "These runs were for 3 cuts of its faces together."]}}